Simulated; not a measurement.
{"formula": "RbKLi2Se2", "space_group": "P4mm", "property": "spin–orbit splittings at the band edges", "method": {"name": "r²SCAN with spin–orbit coupling", "program": "dft", "known_error": "In our tests on 11 semiconductors with no atom heavier than tellurium, r²SCAN's split-off energies were typically 5% under the measured ones (in Carrier and Wei, arXiv:cond-mat/0403409), while its gaps are usually too narrow, and its spin splittings have had only one test against measurement (Sakano et al., arXiv:1205.3005)."}, "notes": ["The bands, and so the gap, were made self-consistent with spin–orbit coupling, with no atom moved.", "The remaining notes are on the crystal's structure and ground state.", "The gap in r²SCAN+rVV10 is typically 20 to 30% too narrow, by our tests."], "structure": {"cell": {"a": 4.524, "c": 7.343}, "sites": [["Rb", "1a", 0, 0, 0], ["K", "1b", 0.5, 0.5, 0.3209], ["Li", "2c", 0.5, 0, 0.6538], ["Se", "1a", 0, 0, 0.4659], ["Se", "1b", 0.5, 0.5, 0.8386]], "relaxed_in": "r²SCAN+rVV10", "starting_structure": "a calculated one from the Open Quantum Materials Database"}, "values": {"r²SCAN_gap_without_the_coupling_eV": 3.11, "r²SCAN_gap_with_the_coupling_eV": 2.99, "valence_top_at": "Z", "conduction_bottom_at": "Γ", "valence_spin_splitting_meV": 0, "valence_spin_splitting_coefficient_α_eV_Å": "under 0.05", "conduction_spin_splitting_meV": 0, "conduction_spin_splitting_coefficient_α_eV_Å": "under 0.05"}, "ground_state": {"method": "r²SCAN+rVV10", "program": "dft", "energy_above_hull_meV_per_atom": 5, "magnetic_order": "none"}, "notes_on_the_results": {"notes": ["Without the coupling, neither edge is a threefold level that lies clear of the other bands, so no split-off energy is given.", "Spins at the valence edge: the band's two branches lie within 1 meV of each other. Near Z they have no splitting that is linear in k, or one with a coefficient under 0.05 eV Å.", "Spins at the conduction edge: the band's two branches lie within 1 meV of each other. Near Γ they have no splitting that is linear in k, or one with a coefficient under 0.05 eV Å. The fit gives about 0.005, which is too small to be resolved here."]}, "run_times": {"this_property": ["r²SCAN single point, 2 runs (6 atoms): 8 s (75 k-points) and 10 s (256 k-points) on 4 vCPUs (Intel Xeon).", "r²SCAN single point with band energies, 2 runs (6 atoms, 75 k-points): 9 s (bands at 11 k-points) and 16 s (bands at 63 k-points) on 4 vCPUs (Intel Xeon).", "r²SCAN+SOC single point with band energies (6 atoms, 75 k-points, with a search for the band edges over many further k-points): 20 s on 16 vCPUs (Intel Xeon).", "Together these used 8.2 vCPU-minutes."]}}